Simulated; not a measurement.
{"formula": "U3Np2PuN6", "space_group": "C2/m", "property": "electric field gradients and quadrupole couplings", "method": {"name": "r²SCAN", "program": "dft", "known_error": "In our tests on 74 crystals, none a known magnet or with a U, 83 quadrupole couplings lay typically 10% from the measured ones, but small ones can be far off, and in four salts with nearly degenerate d orbitals Fe's Mössbauer splittings were mostly 1.6 to 3 times too large."}, "notes": ["The gradients are for atoms at rest. Vzz is the tensor's principal value of largest size. A coupling is the size of eQVzz/h, for the isotope's tabulated quadrupole moment Q (Stone, IAEA, INDC(NDS)-0833, 2021). A site's number counts its element's sites in the structure's order.", "Spin–orbit coupling is left out, which can move the gradients at and beside U, Np and Pu. In our tests it moved some heavy elements' by next to nothing, and Bi's in Bi₂Se₃ by over half.", "The remaining notes are on the crystal's structure and ground state.", "A partly filled 5f shell has several states in r²SCAN, and a calculation can end in one that is up to 0.1 eV per atom above the lowest, with another gap and another ranking of the magnetic orders. In our tests, r²SCAN's volumes for metals with moments on uranium, plutonium or americium ran from 6% too small to 15% too large. In our tests against measurement, r²SCAN bound U₂N₃ too strongly, by 0.12 to 0.15 eV per atom, though it had UN's formation energy right.", "r²SCAN can give a metal moments that are too large, or that the real one lacks, and can choose the wrong order."], "caution": "Some of these results are doubtful; see the notes after them.", "structure": {"cell": {"a": 6.029, "b": 10.524, "c": 5.994, "beta": 110.02}, "sites": [["U", "2a", 0, 0, 0], ["U", "4g", 0, 0.3338, 0], ["Np", "4h", 0, 0.1664, 0.5], ["Pu", "2d", 0, 0.5, 0.5], ["N", "4i", 0.2554, 0, 0.767], ["N", "8j", 0.2448, 0.1697, 0.2338]], "relaxed_in": "r²SCAN", "starting_structure": "a calculated one from the Alexandria database"}, "values": {"sites": {"U1": {"Vzz_1e21_V_per_m2": null}, "U2": {"Vzz_1e21_V_per_m2": null}, "Np": {"Vzz_1e21_V_per_m2": null}, "Pu": {"Vzz_1e21_V_per_m2": null}, "N1": {"Vzz_1e21_V_per_m2": -0.31, "asymmetry": 0.72, "Vzz_axis": "at 52° to its shortest bond (to U)", "isotope": "14N", "quadrupole_coupling_size_MHz": 0.154, "highest_NQR_line_MHz": 0.144}, "N2": {"Vzz_1e21_V_per_m2": -0.39, "asymmetry": 0.86, "isotope": "14N", "quadrupole_coupling_size_MHz": 0.195, "highest_NQR_line_MHz": 0.188}}}, "ground_state": {"method": "r²SCAN", "program": "dft", "energy_above_hull_meV_per_atom": 6, "magnetic_order": "antiferromagnetic", "kind_of_order_is_decided_in_this_method": false}, "notes_on_the_results": {"notes": ["In 10²¹ V/m², Vzz comes out as +18.2 (asymmetry 0.83) at U1, +12.2 (asymmetry 0.33) at U2, −5.34 (asymmetry 0.92) at Np and +9.73 (asymmetry 1.00) at Pu. That isn't given as a value, since the f shell may be partly filled, and this calculation can't be relied on for which of its orbitals are filled.", "By Löwdin's projections, N1's p orbital along the axis of Vzz holds 1.32 electrons, and the two across it 1.31 each on average; N2's p orbital along the axis of Vzz holds 1.32 electrons, and the two across it 1.31 each on average. These counts move charge from anions to cations, so they compare only between sites with like neighbours, and to about 0.03 electron. In our tests an imbalance of under 0.2 electron followed the gradient poorly.", "The gradients are those of the magnetic state, whose order, uneven filling of the orbitals or slight distortion can give a site a gradient or an asymmetry that the structure's symmetry forbids. Where it makes a site's atoms differ, the largest is given. Vzz runs from −0.39 to −0.29 at N2. An NQR line leaves out the hyperfine field of that order, which would split it.", "Where the asymmetry is near 1, Vzz's sign and axis say little.", "The remaining notes are on the crystal's structure and ground state.", "The ground state's moments on uranium, neptunium and plutonium are the spins alone, without the orbital moments that spin–orbit coupling brings. The real moments on uranium, neptunium and plutonium, and their order, may be quite different, and in many such metals they vanish.", "The magnetic order is undecided, since the lowest states are too close to rank with confidence.", "In its magnetic order, a distortion strains the crystal by up to 0.8% and shifts atoms by up to 0.01 Å, which is averaged out in the structure that is given.", "DFT can miss strong correlation in the 5f bands of uranium, neptunium and plutonium, so the real states at the Fermi level may be quite different.", "Spin–orbit coupling takes the ground state's density of states at the Fermi level from 0.56 to 0.91 per eV per atom. So large a change may come from a sharp peak, and is then unreliable."]}, "run_times": {"this_property": ["r²SCAN single point with electric field gradients, 2 runs (24 atoms, spin-polarised): 4.8 min (280 k-points) and 13 min (486 k-points) on 16 vCPUs (AMD EPYC).", "r²SCAN single point (24 atoms, 288 k-points, spin-polarised): 4.8 min on 16 vCPUs (AMD EPYC).", "Together these used 5.9 vCPU-hours."]}}